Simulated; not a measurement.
{"formula": "C13H10ClN3OS", "space_group": "P-1", "property": "relaxed structure and formation energy", "method": {"name": "r²SCAN+rVV10", "program": "dft", "known_error": "On molecular and organic crystals with hydrogen in our tests, none with a Hubbard U, it put 14 formation energies 0.1 eV per atom below their measured enthalpies, and made volumes 5% too small, on average. Its competing phases and elements may have used any of our builds. Put on one zero, their energies agreed within 0.13 meV per atom in nine of ten, but about one magnetic run in fifty ended in another state."}, "notes": ["The hull is built from a list of measured and predicted phases of these elements, in the same method. Most of those were relaxed by a learned potential and then loosely by DFT, which in a few left the potential's cell as it was.", "The formation energy leaves out zero-point energy, which matters with so much hydrogen, and in our tests those of compounds rich in N–H bonds lay 0.06 to 0.19 eV per atom below their measured enthalpies.", "The cohesive energy is relative to free atoms, and not to free molecules.", "An organic compound can lie far above the hull and still keep, since its bonds change only over high barriers.", "The groups are judged by their atoms' distances, and leave out bonds to metals.", "A label such as C1 counts that element's sites, in the structure's order.", "The formation energy is relative to graphite, H₂ molecules, O₂ molecules, N₂ molecules, orthorhombic S₈ and Cl₂ molecules.", "Our list of phases has no other structure of this formula, so none was compared.", "In a crystal of molecules, the gap in r²SCAN+rVV10 was typically 35 to 45% narrower than by G₀W₀ in our tests."], "values": {"formation_energy_eV_per_atom": -0.078, "energy_above_hull_meV_per_atom": 263, "cohesive_energy_eV_per_atom": 5.09, "band_gap_eV": 2.89, "gap_is_direct": false, "least_direct_gap_eV": 2.93, "density_g_per_cm3": 1.56, "volume_Å3_per_atom": 10.74, "magnetic_order": "none", "covalent_groups_of_non_metals_per_formula_unit": {"C13H10ClN3OS": 1}, "dimensions_of_bonding": 0, "is_polar": false, "nearest_neighbours_Å": {"H–N": 1.02, "C–H": 1.08, "C–O": 1.23, "C–N": 1.33, "C–C": 1.38, "C–S": 1.67, "C–Cl": 1.74}, "neighbours": {"C1": "2 N at 1.34 and 1.38 Å (116° apart) and 1 S at 1.67 Å", "C2": "1 O at 1.23 Å, 1 N at 1.37 Å and 1 C at 1.50 Å", "C3": "3 C (2 at 1.39 and 1 at 1.50 Å)", "C4, C6, C7, C8, C10 and C11": "1 H at 1.08 to 1.09 Å and 2 C at 1.38 to 1.39 Å (C–C–C 119 to 120°)", "C5": "2 C at 1.39 Å (121° apart) and 1 Cl at 1.74 Å", "C9": "2 C at 1.39 Å and 1 N at 1.41 Å", "C12 and C13": "1 H at 1.09 Å, 1 N at 1.33 Å and 1 C at 1.39 Å (N–C–C 122 to 123°)", "H1, H2, H5, H6, H7, H8, H9 and H10": "1 C at 1.08 to 1.09 Å", "H3": "1 N at 1.05 Å, facing 1 N at 1.78 Å (N–H···N 163°)", "H4": "1 N at 1.02 Å, facing 1 O at 1.85 Å (N–H···O 135°)", "O": "1 C at 1.23 Å", "N1 and N2": "1 H at 1.02 to 1.05 Å and 2 C at 1.34 to 1.41 Å (C–N–C 125 to 128°)", "N3": "2 C at 1.33 Å (119° apart)", "S": "1 C at 1.67 Å", "Cl": "1 C at 1.74 Å"}, "lowest_mixture_of_other_formulas": [{"formula": "C", "share_of_atoms": 0.425}, {"formula": "NH4Cl", "space_group": "P-43m", "share_of_atoms": 0.207, "formation_energy_eV_per_atom": -0.706, "structure_is_from": "the Materials Project"}, {"formula": "NH4CH2O2N", "space_group": "Ibam", "share_of_atoms": 0.19, "formation_energy_eV_per_atom": -0.731, "structure_is_from": "the Materials Project"}, {"formula": "(NH4)2S5", "space_group": "P2_1/c", "share_of_atoms": 0.086, "formation_energy_eV_per_atom": -0.3, "structure_is_from": "the Materials Project"}, {"formula": "(NH4)2S", "space_group": "Fm-3m", "share_of_atoms": 0.063, "formation_energy_eV_per_atom": -0.377, "structure_is_from": "OQMD"}, {"formula": "C3H6N6", "space_group": "P2_1/c", "share_of_atoms": 0.029, "formation_energy_eV_per_atom": -0.23}], "energy_above_that_mixture_meV_per_atom": 263}, "structure": {"cell": {"a": 8.338, "b": 9.191, "c": 10.166, "alpha": 97.98, "beta": 112.2, "gamma": 113.33}, "sites": [["C", "2i", 0.0036, 0.0705, 0.3585], ["C", "2i", 0.0455, 0.2021, 0.7767], ["C", "2i", 0.0777, 0.7233, 0.2025], ["C", "2i", 0.1338, 0.635, 0.295], ["C", "2i", 0.1396, 0.7415, 0.0935], ["C", "2i", 0.2458, 0.7533, 0.7224], ["C", "2i", 0.2493, 0.5664, 0.2779], ["C", "2i", 0.2535, 0.6722, 0.0745], ["C", "2i", 0.2901, 0.9017, 0.6887], ["C", "2i", 0.3081, 0.5843, 0.1673], ["C", "2i", 0.3549, 0.6738, 0.7171], ["C", "2i", 0.4395, 0.963, 0.6485], ["C", "2i", 0.5037, 0.7451, 0.6778], ["H", "2i", 0.0883, 0.6224, 0.3817], ["H", "2i", 0.1294, 0.7038, 0.7534], ["H", "2i", 0.2198, 0.0192, 0.3519], ["H", "2i", 0.2764, 0.1215, 0.7595], ["H", "2i", 0.2921, 0.4989, 0.3512], ["H", "2i", 0.3003, 0.688, -0.0108], ["H", "2i", 0.3262, 0.5591, 0.7442], ["H", "2i", 0.397, 0.5304, 0.1521], ["H", "2i", 0.4059, 0.3116, 0.3275], ["H", "2i", 0.4753, 0.0774, 0.6198], ["O", "2i", 0.2269, 0.2844, 0.8356], ["N", "2i", 0.0673, 0.9626, 0.3169], ["N", "2i", 0.1941, 0.9945, 0.7018], ["N", "2i", 0.4553, 0.1138, 0.3563], ["S", "2i", 0.1717, 0.2652, 0.4798], ["Cl", "2i", 0.0774, 0.8579, 0.9827]], "relaxed_in": "r²SCAN+rVV10", "before_relaxation": {"source": "a measured one from the Crystallography Open Database", "space_group": "P-1", "cell": {"a": 8.421, "b": 9.282, "c": 10.512, "alpha": 98.34, "beta": 110.8, "gamma": 112.53}, "sites": [["C", "2i", 0.0033, 0.0706, 0.3568], ["C", "2i", 0.0364, 0.1956, 0.7748], ["C", "2i", 0.0861, 0.7292, 0.2038], ["C", "2i", 0.1389, 0.6405, 0.2907], ["C", "2i", 0.146, 0.7443, 0.0973], ["C", "2i", 0.2442, 0.7524, 0.7178], ["C", "2i", 0.2487, 0.5693, 0.2704], ["C", "2i", 0.2551, 0.6719, 0.0767], ["C", "2i", 0.2848, 0.8985, 0.6872], ["C", "2i", 0.3056, 0.5846, 0.1641], ["C", "2i", 0.3523, 0.6757, 0.7093], ["C", "2i", 0.4299, 0.961, 0.6477], ["C", "2i", 0.4953, 0.7463, 0.6697], ["H", "2i", 0.1003, 0.6289, 0.3629], ["H", "2i", 0.1456, 0.707, 0.7436], ["H", "2i", 0.1923, 0.0034, 0.3523], ["H", "2i", 0.2561, 0.0927, 0.7548], ["H", "2i", 0.2843, 0.5105, 0.3295], ["H", "2i", 0.2938, 0.6823, 0.0045], ["H", "2i", 0.3291, 0.5776, 0.73], ["H", "2i", 0.3789, 0.5356, 0.151], ["H", "2i", 0.4326, 0.307, 0.3364], ["H", "2i", 0.4551, 0.0586, 0.6259], ["O", "2i", 0.2112, 0.2734, 0.8311], ["N", "2i", 0.0694, 0.9639, 0.3159], ["N", "2i", 0.1871, 0.9903, 0.7029], ["N", "2i", 0.4634, 0.1129, 0.3606], ["S", "2i", 0.1621, 0.2575, 0.4743], ["Cl", "2i", 0.0859, 0.8593, 0.9908]]}}, "measured": ["Measured at 298 K: a = 8.421 Å, b = 9.282 Å, c = 10.512 Å, α = 98.34°, β = 110.80° and γ = 112.53° (Chai et al., Acta Crystallographica E, 2008; COD 2219154). The relaxed volume is 7.1% smaller. In the measured cell, the relaxed fractional coordinates put every atom but H within 0.12 Å of its measured place, and every H within 0.27 Å. A measured place of H is often rough, above all where it was found with X-rays, which hardly see H and put it too near the atom that it is bonded to."], "notes_on_the_results": {"notes": ["DFT reaches this structure both by itself and after a learned potential has taken the relaxation's first steps. No distortion of lower symmetry was looked for, except any that an order of spins or orbitals brings, so the crystal may be unstable against one.", "Its volume ends 7% smaller than in the measured structure from which it began. The calculation leaves out thermal and zero-point expansion.", "The strongest bonds, judged by their lengths, form separate C₁₃H₁₀ON₃SCl groups, and the shortest contact between those is H–N at 1.78 Å. Between atoms other than H it is N–N at 2.80 Å.", "No moments survive from a start with parallel spins.", "The band gap is indirect, from Γ to the zone-boundary point k = (0.5, −0.5, 0). The least direct gap lies at the zone-boundary point k = (−0.5, 0.5, 0.5). Here k is in the reciprocal axes of the conventional cell."]}, "run_times": {"relaxation_and_ground_state": ["The learned potential PET-MAD, first guess at the structure, which DFT may not use (58 atoms): 45 s on 4 vCPUs (Intel Xeon).", "r²SCAN+rVV10 single point, 2 runs (58 atoms, spin-polarised): 13 s (12 k-points) and 18 s (3×3×3 k-mesh) on 16 vCPUs (AMD EPYC).", "r²SCAN+rVV10 relaxation, 5 runs (58 atoms): from 15 s (3×3×3 k-mesh, 2 steps) to 60 s (12 k-points, 15 steps) on 16 vCPUs, summing to 2.5 min.", "r²SCAN+rVV10 single point with band energies, 3 runs (58 atoms, 3×3×3 k-mesh): from 14 s (bands at 15 k-points) to 38 s (bands at 97 k-points) on 16 vCPUs, summing to 76 s.", "Together these used 71 vCPU-minutes."]}}